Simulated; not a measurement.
{"formula": "SbAs2", "space_group": "C2/m", "property": "electric field gradients and quadrupole couplings", "method": {"name": "r²SCAN+rVV10", "program": "dft", "known_error": "In our tests on 74 crystals, 83 quadrupole couplings of various elements lay typically 10% from the measured ones, and within 25% four times in five, though small ones can be far off."}, "notes": ["The gradients are for atoms at rest. Vzz is the tensor's principal value of largest size. A coupling is the size of eQVzz/h, for the isotope's tabulated quadrupole moment Q (Stone, IAEA, INDC(NDS)-0833, 2021). A site's number counts its element's sites in the structure's order.", "Spin–orbit coupling is left out, which can move the gradients at and beside Sb. In our tests it moved some heavy elements' by next to nothing, and Bi's in Bi₂Se₃ by over half."], "caution": "Some of these results are doubtful; see the notes after them.", "values": {"sites": {"Sb": {"Vzz_1e21_V_per_m2": 7.95, "asymmetry": 0.3, "isotope": "121Sb", "quadrupole_coupling_size_MHz": 104, "highest_NQR_line_MHz": 30.8}, "As1": {"Vzz_1e21_V_per_m2": 6.11, "asymmetry": 0.8, "Vzz_axis": "along b", "isotope": "75As", "quadrupole_coupling_size_MHz": 45.9, "highest_NQR_line_MHz": 25.3}, "As2": {"Vzz_1e21_V_per_m2": -8.02, "asymmetry": 0.39, "Vzz_axis": "at 56° to its shortest bond (to As)", "isotope": "75As", "quadrupole_coupling_size_MHz": 60.3, "highest_NQR_line_MHz": 30.9}}}, "structure": {"cell": {"a": 13.32, "b": 3.976, "c": 5.908, "beta": 107.08}, "sites": [["Sb", "4i", 0.1703, 0, 0.4551], ["As", "4i", 0.1515, 0, 0.9024], ["As", "4i", 0.4757, 0, 0.1866]], "relaxed_in": "r²SCAN+rVV10", "starting_structure": "a calculated one from the Alexandria database"}, "ground_state": {"method": "r²SCAN+rVV10", "program": "dft", "energy_above_hull_meV_per_atom": 43, "magnetic_order": "none"}, "notes_on_the_results": {"notes": ["By Löwdin's projections, As1's p orbital along the axis of Vzz holds 1.01 electrons, and the two across it 1.13 each on average; As2's p orbital along the axis of Vzz holds 1.18 electrons, and the two across it 1.01 each on average. These counts move charge from anions to cations, so they compare only between sites with like neighbours, and to about 0.03 electron. In our tests an imbalance of under 0.2 electron followed the gradient poorly.", "At Sb, a coarser mesh of k-points may change the gradient by up to a quarter, or by 0.04 × 10²¹ V/m² where it is small.", "Where the asymmetry is near 1, Vzz's sign and axis say little."]}, "run_times": {"this_property": ["r²SCAN+rVV10 single point with electric field gradients, 2 runs (6 atoms): 14 s (1,375 k-points) and 25 s (3,000 k-points) on 16 vCPUs (AMD EPYC).", "r²SCAN+rVV10 single point (6 atoms, 648 k-points): 12 s on 16 vCPUs (AMD EPYC).", "Together these used 14 vCPU-minutes."]}}